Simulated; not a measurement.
{"formula": "CaMg5Sb4", "space_group": "P-3m1", "property": "lattice thermal conductivity", "of": {"temperature_K": 300}, "method": {"name": "the phonons' Boltzmann equation with three-phonon, four-phonon and isotope scattering, and wave-like tunnelling between branches, on forces from r²SCAN+rVV10", "program": "The DFT code, phono3py 4.13 and FourPhonon 1.3, with our own scripts for the force constants", "known_error": "In our test of r²SCAN near 300 K on 44 crystals that are bonded in three dimensions, it lay typically 13% above single crystals' measured values and 50% above polycrystals', and one in ten was off by a factor of 2."}, "notes": ["Ca and Mg are ordered here on sites with like surroundings, over which a real sample may mix them at random. The conductivity is the ordered model's. Scattering by disorder is left out, so the disordered alloy's may be several times lower, above all where it mixes unlike masses.", "The conductivity is a mean over directions, for the perfect lattice as it is at 0 K, whether or not that survives to this temperature.", "The force constants were fitted to the forces in 96 randomly displaced supercells, with Born charges found by perturbation theory with r²SCAN.", "The strongest bonds set the cubic forces' share, which says little of a loosely held atom.", "The carriers' medians are weighted by the heat that each mode carries, and that of the free path needn't be the product of the other two. These medians follow whichever modes still carry the heat, so more scattering can raise them.", "Branches are counted from the lowest at each wavevector.", "The phonons' mesh has 845 wavevectors, and a listed mode's share of the heat is that of all its equivalent wavevectors together. The modes nearest Γ also stand for the longer waves that the mesh misses, so their shares, and those of the lowest frequencies, depend on the mesh.", "Tunnelling between branches is in the conductivity, and is left out of the shares of the heat and of the medians.", "An element's sites are numbered in the order in which the structure lists them.", "Wavevectors q are in the reciprocal axes of the conventional cell.", "The values leave out spin–orbit coupling.", "The remaining notes are on the crystal's structure and ground state.", "Without spin–orbit coupling, a narrow gap in r²SCAN+rVV10 of a compound of Sb, Te, Hg or Tl can be too wide as well as too narrow.", "With spin–orbit coupling a gap in r²SCAN+rVV10 is usually too narrow, so it needn't be nearer the real one than the gap without."], "values": {"conductivity_W_per_m_K": 1.8, "conductivity_by_axis_W_per_m_K": {"a": 1.8, "b": 1.8, "c": 1.8}, "isotopically_pure_conductivity_W_per_m_K": 1.8, "conductivity_in_100_nm_grains_W_per_m_K": 1.3, "conductivity_by_axis_within_one_100_nm_grain_W_per_m_K": {"a": 1.4, "b": 1.4, "c": 1.1}, "frequency_below_which_heat_is_carried_in_100_nm_grains_cm-1": {"50%": 61, "90%": 158}, "percent_of_heat_by_the_lowest_three_branches_in_100_nm_grains": 42, "lattice_thermal_diffusivity_mm2_per_s": 1.2, "isochoric_heat_capacity_MJ_per_m3_K": 1.45, "heat_carriers": {"median_free_path_nm": 12, "median_speed_km_per_s": 2.0, "median_lifetime_ps": 5.5, "percent_of_heat_capacity_that_carries_half_the_heat": 1.4}, "frequency_below_which_heat_is_carried_cm-1": {"50%": 49, "90%": 106}, "percent_of_heat_by_frequency_cm-1": {"0 to 25": 27, "25 to 50": 25, "50 to 75": 23, "75 to 100": 14, "100 to 125": 4, "125 to 150": 0, "150 to 175": 1, "175 to 200": 0, "200 to 225": 2, "over 225": 4}, "percent_of_heat_by_branch": {"1": 13, "2": 24, "3": 19, "4": 9, "5": 8, "6": 4, "7 to 30": 24}, "modes_that_carry_the_most_heat": [{"branch": 2, "at": "q = (1/13, 0, 1/5)", "equivalent_wavevectors": 6, "frequency_cm-1": 21, "speed_km_per_s": 2.5, "lifetime_ps": 150, "percent_of_heat": 10.0}, {"branch": 3, "at": "q = (0, 0, 1/5)", "equivalent_wavevectors": 2, "frequency_cm-1": 20, "speed_km_per_s": 4.4, "lifetime_ps": 120, "percent_of_heat": 7.1}, {"branch": 1, "at": "q = (1/13, 0, 1/5)", "equivalent_wavevectors": 6, "frequency_cm-1": 19, "speed_km_per_s": 2.3, "lifetime_ps": 120, "percent_of_heat": 6.6}, {"branch": 3, "at": "q = (1/13, 0, 0)", "equivalent_wavevectors": 6, "frequency_cm-1": 29, "speed_km_per_s": 4.4, "lifetime_ps": 10, "percent_of_heat": 2.6}, {"branch": 3, "at": "q = (0, 1/13, 1/5)", "equivalent_wavevectors": 6, "frequency_cm-1": 35, "speed_km_per_s": 4.2, "lifetime_ps": 12, "percent_of_heat": 2.3}, {"branch": 2, "at": "q = (0, 1/13, 2/5)", "equivalent_wavevectors": 6, "frequency_cm-1": 29, "speed_km_per_s": 2.4, "lifetime_ps": 47, "percent_of_heat": 2.3}, {"branch": 5, "at": "q = (0, 2/13, 1/5)", "equivalent_wavevectors": 6, "frequency_cm-1": 59, "speed_km_per_s": 3.9, "lifetime_ps": 8.1, "percent_of_heat": 1.0}, {"branch": 5, "at": "q = (0, 1/13, 2/5)", "equivalent_wavevectors": 6, "frequency_cm-1": 47, "speed_km_per_s": 3.5, "lifetime_ps": 9.8, "percent_of_heat": 1.0}], "heat_capacity_weighted_anharmonic_linewidth_percent_of_frequency": 3.8, "cubic_forces_at_classical_thermal_displacements_percent_of_harmonic": 22, "four_phonon_percent_of_heat_carrying_phonons_scattering": 14, "tunnelling_percent_of_conductivity": 9}, "structure": {"cell": {"a": 4.599, "c": 14.75}, "sites": [["Ca", "1a", 0, 0, 0], ["Mg", "1b", 0, 0, 0.5], ["Mg", "2d", "1/3", "2/3", 0.1907], ["Mg", "2d", "1/3", "2/3", 0.6769], ["Sb", "2d", "1/3", "2/3", 0.3889], ["Sb", "2d", "1/3", "2/3", 0.874]], "relaxed_in": "r²SCAN+rVV10", "starting_structure": "a calculated one, made by putting other elements into a structure from the Materials Project or the Crystallography Open Database and relaxing it with the learned potential PET-OMat"}, "ground_state": {"method": "r²SCAN+rVV10", "program": "dft", "energy_above_hull_meV_per_atom": 5, "magnetic_order": "none"}, "notes_on_the_results": {"notes": ["The conductivity would be 15% higher without four-phonon scattering, and 1% higher in the relaxation-time approximation.", "Our own correction for the longest sound waves, which phono3py's mesh samples poorly, gives 10% of the conductivity.", "The grains' walls are taken to scatter every phonon. The conductivity in grains includes 0.16 W/(m K) of tunnelling, which was calculated again with the walls' scattering added to the modes' widths. The values by axis within one grain include tunnelling.", "Tunnelling isn't calculated again for the mean values without four-phonon scattering and with one isotope of each element, but is held at 0.16 W/(m K).", "By the fitted force constants, the lowest optical mode at Γ is 46 cm⁻¹, moving the atoms mostly perpendicular to c, with 85% of its kinetic energy on Sb (58% on Sb1 and 27% on Sb2) and 15% on Mg; and the lowest mode of the waves that double the cell, at A, is 22 cm⁻¹, moving the atoms mostly perpendicular to c, with 77% of its kinetic energy on Sb (52% on Sb2 and 24% on Sb1) and 14% on Mg. Under 40 cm⁻¹ the fit can be off by tens of cm⁻¹, and can hide a weak instability. A mode can be low because its atoms are heavy, so these shares needn't show which atom is held most loosely.", "A separate calculation of its harmonic spectrum, by frozen waves, found no imaginary mode at its own wavevectors."]}, "run_times": {"this_property": ["Drawing of randomly displaced supercells: 2 s on 4 vCPUs (Intel Xeon).", "r²SCAN+rVV10 single point, 100 runs: from 6 s (40 atoms, 4 k-points) to 33 s (50 atoms, 20 k-points) on 16 vCPUs, summing to 21 min.", "r²SCAN DFPT permittivity and Born charges with their ground state (10 atoms, 72 k-points, 243-point k-mesh for the density and further k-points of its own for the field's response): 49 s on 16 vCPUs (AMD EPYC).", "phono3py and FourPhonon, phonon Boltzmann transport with three-phonon scattering and randomly sampled four-phonon processes, after a fit of force constants to given forces (10 atoms, 845 three-phonon q-points): 3.4 min on 16 vCPUs (Intel Xeon).", "Together these used 6.7 vCPU-hours."]}}